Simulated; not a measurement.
{"formula": "YMo6Te8", "space_group": "R-3", "property": "vacancy", "of": {"defect": "Y vacancy", "charge": 0}, "method": {"name": "r²SCAN+rVV10 supercell, relaxed in a fixed cell", "program": "dft", "known_error": "In 25 pure metals the vacancy's energy was 0.3 eV from the measured one on average and up to 1.1 eV off; no alloy or metallic compound was checked, and of magnetic compounds only two oxides, whose O vacancies were 0.3 and 0.9 eV too high."}, "notes": ["It is in a supercell of 60 atoms that repeats every 12.3 Å.", "In the compound the chemical potential of Y is at most its element's, and wherever it is lower, the vacancy costs less by as much.", "The values leave out spin–orbit coupling."], "values": {"formation_energy_with_its_atom_put_in_its_element_eV": 2.92, "the_same_with_no_atom_moved_eV": 3.07, "element_as": "hcp Y (space group P6_3/mmc, ferromagnetic in r²SCAN+rVV10, unlike the real metal; the moments lower that metal by about 40 meV per Y atom)", "change_of_net_moment_muB": 0.0}, "structure": {"cell": {"a": 10.045, "c": 12.57}, "sites": [["Y", "3a", 0, 0, 0], ["Mo", "18f", 0.0135, 0.161, 0.4111], ["Te", "6c", 0, 0, 0.2363], ["Te", "18f", 0.0075, 0.6368, 0.749]], "relaxed_in": "r²SCAN+rVV10", "starting_structure": "a guess, made by putting other elements into another crystal's structure, and relaxing or resizing it with learned potentials"}, "ground_state": {"method": "r²SCAN+rVV10", "program": "dft", "energy_above_hull_meV_per_atom": 45, "magnetic_order": "none"}, "notes_on_the_results": {"notes": ["Relaxing moves the nearest atoms: 8 Te by between 0.08 Å inwards and 0.03 Å outwards.", "A learned potential (PET-OMat) gave DFT its first guess, and found no other low minimum by pushing the atoms around this vacancy.", "The remaining notes are on the crystal's structure and ground state.", "The ground state's Fermi level lies about 0.2 eV below a gap of about 0.5 eV, with 1 hole between them for every 15 atoms."]}, "run_times": {"this_property": ["The learned potential PET-OMat, relaxations of a supercell with a vacancy (59 atoms, 1 defect position): 32 s on 16 vCPUs (AMD EPYC).", "r²SCAN+rVV10 relaxation in a fixed cell, 2 runs (3×3×3 k-mesh, 5 steps): 59 s (60 atoms) and 66 s (59 atoms) on 16 vCPUs (Intel Xeon).", "r²SCAN+rVV10 single point, 6 runs: from 12 s (15 atoms, 108 k-points) to 2.0 min (59 atoms, 5×5×5 k-mesh) on 16 vCPUs (Intel Xeon), summing to 6.6 min.", "Together these used 2.5 vCPU-hours.", "Its runs, timed or not, include those on the perfect crystal, but not any shared ones behind its element's energy."]}}